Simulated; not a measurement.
{"formula": "BaTiO3", "space_group": "Pm-3m", "property": "relaxed structure and ground state", "method": {"name": "r²SCAN", "program": "VASP 6.6.1", "in_general": "The crystal is relaxed with density functional theory in VASP, a plane-wave PAW code, using r²SCAN, a meta-GGA functional, with spin. DFT starts from a learned potential's guess (PET-MAD or PET-OMat) where that lies near the starting structure, and from the starting structure too where the guess goes far. A few collinear magnetic orders are tried wherever a moment survives, and the relaxation keeps the starting symmetry unless such an order lowers it. All this is at 0 K, for perfectly ordered crystals, without zero-point energy, spin–orbit coupling, a Hubbard U or long-range dispersion forces. VASP gives the energies, forces and stresses, and our own optimiser moves the atoms and the cell, with the stress corrected for the finite cutoff."}, "values": {"volume_Å3_per_atom": 12.74, "density_g_per_cm3": 6.08, "formation_energy_eV_per_atom": -3.411, "cohesive_energy_eV_per_atom": 6.43, "band_gap_eV": 2.16, "least_direct_gap_eV": 2.28, "magnetic_order": "none"}, "structure": {"cell": {"a": 3.994}, "sites": [["Ba", "1a", 0, 0, 0], ["Ti", "1b", 0.5, 0.5, 0.5], ["O", "3c", 0, 0.5, 0.5]], "relaxed_in": "r²SCAN", "starting_structure": "a calculated one from the Materials Project", "before_relaxation": {"space_group": "Pm-3m", "cell": {"a": 3.993}, "sites": [["Ba", "1a", 0, 0, 0], ["Ti", "1b", 0.5, 0.5, 0.5], ["O", "3c", 0, 0.5, 0.5]]}}, "measured": ["Measured at 298 K, in space group P4mm: a = 3.990 Å and c = 4.023 Å (Aimi et al., Journal of the Ceramic Society of Japan, 2020; COD 1559964). The relaxed volume is 0.5% smaller. The relaxed crystal is more symmetric than the measured one: its cell's shape differs by strains of up to 0.6%, and its atoms are displaced by up to 0.11 Å."], "notes_on_the_results": {"notes": ["Relaxed BaTiO₃: space group Pm-3m, 5 atoms in the primitive cell, 12.74 Å³ per atom, 6.08 g/cm³", "Neighbours: Ba has 12 O at 2.82 Å [BaO₁₂ cuboctahedron]. Ti has 6 O at 2.00 Å [TiO₆ octahedron]. O has 2 Ti at 2.00 Å (180° apart) and 4 Ba at 2.82 Å. The shortest Ba–Ti distance is 3.46 Å, Ba–Ba 3.99 Å and Ti–Ti 3.99 Å.", "Formation energy: −3.411 eV per atom, from bcc Ba (space group Im-3m), ω-Ti (space group P6/mmm, lower in r²SCAN than its usual form) and O₂ molecules.", "Cohesive energy: 6.43 eV per atom, from free atoms. The elements' own are Ba 2.03, Ti 4.67, O 2.81.", "Magnetism: no moments survive from a start with parallel spins.", "Band gap (r²SCAN): 2.16 eV, indirect, from R to Γ. The least direct gap is 2.28 eV, at Γ."]}, "run_times": {"this_calculation": ["The learned potential PET-MAD, first guess at the structure, which DFT may not use (5 atoms): 10 s on 4 vCPUs (AMD EPYC).", "VASP, r²SCAN single point, 2 runs (5 atoms): 37 s (5×5×5 k-mesh, spin-polarised, light settings) and 44 s (500 k-points) on 4 vCPUs (AMD EPYC).", "The learned potential PET-OMat, finite-difference Hessian to precondition DFT's relaxation (5 atoms): 8 s on 4 vCPUs (AMD EPYC).", "VASP, r²SCAN relaxation (5 atoms, 5×5×5 k-mesh, 2 steps): 51 s on 4 vCPUs (AMD EPYC).", "VASP, r²SCAN single point with band energies (5 atoms, 128 k-points, bands at 49 k-points): 56 s on 4 vCPUs (AMD EPYC).", "Together these used 14 vCPU-minutes."]}}